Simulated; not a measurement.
{"formula": "FePdTeO6", "space_group": "P4_2nm", "property": "relaxed structure and formation energy", "method": {"name": "r²SCAN", "program": "dft", "known_error": "On oxides and halides in our tests, it missed measured formation enthalpies by 0.07 eV per atom and volumes by 1% on average. Its competing phases and elements may have used any of our builds. Put on one zero, their energies agreed within 0.13 meV per atom in nine of ten, but about one magnetic run in fifty ended in another state."}, "notes": ["A learned potential took the relaxation's first steps, and DFT finished it. No distortion of lower symmetry was looked for, except any that an order of spins or orbitals brings, so the crystal may be unstable against one.", "The values with spin–orbit coupling rest on a further run, with no atom moved and the spins started along c. All the others leave it out.", "The hull is built from a list of measured and predicted phases of these elements, in the same method. Most of those were relaxed by a learned potential and then loosely by DFT, which in a few left the potential's cell as it was.", "In our tests the cohesive energies of 22 transition metals missed by 0.4 eV per atom on average, and a compound carries its elements' errors in proportion.", "A label such as O1 counts that element's sites, in the structure's order.", "Our list of phases has no other structure of this formula, so none was compared.", "Its gap is called direct or indirect in the zone of the magnetic cell, which is twice as large as the crystal's primitive cell and folds its bands.", "r²SCAN can choose the wrong magnetic order, or give one to a crystal that really has none."], "caution": "Some of these results are doubtful; see the notes after them.", "values": {"formation_energy_eV_per_atom": -1.042, "energy_above_hull_meV_per_atom": 19, "cohesive_energy_eV_per_atom": 4.16, "band_gap_eV": 0.44, "gap_is_direct": false, "least_direct_gap_eV": 0.52, "density_g_per_cm3": 6.39, "volume_Å3_per_atom": 11.14, "magnetic_order": "antiferromagnetic", "kind_of_order_is_decided_in_this_method": false, "net_moment_μB_per_formula_unit": 0.0, "formation_energy_with_spin_orbit_eV_per_atom": -1.036, "band_gap_with_spin_orbit_eV": 0.43, "dimensions_of_bonding": 3, "is_polar": true, "nearest_neighbours_Å": {"Te–O": 1.94, "Fe–O": 1.98, "Pd–O": 2.06}, "neighbours": {"Fe": "6 O (2 at 1.98, 2 at 2.01 and 2 at 2.02 Å) [FeO₆ octahedron, angles 75 to 100°]", "Pd": "6 O (2 at 2.06, 2 at 2.07 and 2 at 2.09 Å) [PdO₆ octahedron, angles 76 to 102°]", "Te": "6 O (2 at 1.94 and 4 at 1.95 Å) [TeO₆ octahedron, angles 79 to 99°]", "O1": "1 Te at 1.94 Å, 1 Fe at 2.02 Å and 1 Pd at 2.06 Å", "O2": "1 Te at 1.95 Å, 1 Fe at 2.01 Å and 1 Pd at 2.07 Å", "O3": "1 Te at 1.95 Å, 1 Fe at 1.98 Å and 1 Pd at 2.09 Å"}, "shortest_distances_of_other_pairs_Å": {"Fe–Pd": 3.06}, "lowest_mixture_of_other_formulas": [{"formula": "Fe2TeO6", "space_group": "P4_2/mnm", "share_of_atoms": 0.5, "formation_energy_eV_per_atom": -1.426, "structure_is_from": "the Materials Project"}, {"formula": "Pd2O3", "space_group": "Cmmm", "share_of_atoms": 0.278, "formation_energy_eV_per_atom": -0.51, "structure_is_from": "OQMD"}, {"formula": "TeO3", "space_group": "R-3c", "share_of_atoms": 0.222, "formation_energy_eV_per_atom": -0.932, "structure_is_from": "the Materials Project"}], "energy_above_that_mixture_meV_per_atom": 19}, "structure": {"cell": {"a": 4.655, "c": 9.251}, "sites": [["Fe", "2a", 0, 0, 0], ["Pd", "2a", 0, 0, 0.3308], ["Te", "2a", 0, 0, 0.6652], ["O", "4c", 0.1864, 0.1864, 0.827], ["O", "4c", 0.1948, 0.1948, 0.5069], ["O", "4c", 0.2038, 0.2038, 0.1578]], "relaxed_in": "r²SCAN", "before_relaxation": {"source": "a calculated one from the Alexandria database", "space_group": "P4_2nm", "cell": {"a": 4.73, "c": 9.348}, "sites": [["Fe", "2a", 0, 0, 0], ["Pd", "2a", 0, 0, 0.3313], ["Te", "2a", 0, 0, 0.6659], ["O", "4c", 0.1866, 0.1866, 0.8284], ["O", "4c", 0.193, 0.193, 0.5047], ["O", "4c", 0.2005, 0.2005, 0.1602]]}}, "notes_on_the_results": {"notes": ["The lowest orders lie so close that the rougher and the final runs rank them differently, so the kind of order isn't decided.", "In r²SCAN+U the crystal comes out ferrimagnetic instead.", "Through its 6 O, Fe shares edges with 1 Pd and 1 Te, and corners with 4 Pd and 4 Te. Through its 6 O, Pd shares edges with 1 Fe and 1 Te, and corners with 4 Fe and 4 Te. Through its 6 O, Te shares edges with 1 Fe and 1 Pd, and corners with 4 Fe and 4 Pd.", "The formation energy is relative to ferromagnetic bcc Fe, fcc Pd (ferromagnetic in r²SCAN, unlike the real metal; the moments lower that metal by about 10 meV per Pd atom), trigonal Te and O₂ molecules.", "In its magnetic order, a distortion strains the crystal by up to 1.3% and shifts atoms by up to 0.09 Å, which is averaged out in the structure that is given. Before that averaging, Fe has 6 O at 1.94 to 2.05 Å.", "Without a U, the gap in r²SCAN of a compound with moments on an open d shell can be several times too narrow."]}, "run_times": {"relaxation_and_ground_state": ["The learned potential PET-OMat, first guess at the structure, which DFT may not use (18 atoms): 16 s on 4 vCPUs (AMD EPYC).", "r²SCAN single point (18 atoms, 75 k-points, spin-polarised): 94 s on 4 vCPUs (Intel Xeon).", "r²SCAN relaxation, 5 runs (spin-polarised): from 34 s (36 atoms, 48 k-points, 6 steps) to 8.0 min (36 atoms, 96 k-points, 7 steps) on 16 vCPUs, summing to 13 min.", "r²SCAN single point, 6 runs (18 atoms, light settings): from 34 s to 2.6 min (both of those: 128 k-points, spin-polarised) on 4 vCPUs (Intel Xeon), summing to 6.2 min.", "r²SCAN single point, 18 runs (spin-polarised): from 8 s (36 atoms, 75 k-points, light settings) to 1.8 min (36 atoms, 128 k-points) on 16 vCPUs, summing to 11 min.", "r²SCAN single point with band energies, 4 runs (36 atoms, spin-polarised): from 38 s (128 k-points, bands at 10 k-points) to 1.9 min (128 k-points, bands at 114 k-points) on 16 vCPUs, summing to 4.3 min.", "r²SCAN+SOC single point with band energies (36 atoms, 45 k-points, bands at 14 k-points): 46 s on 16 vCPUs (AMD EPYC).", "Together these used 8.4 vCPU-hours."]}}